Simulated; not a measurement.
{"material": "amorphous Hf₀.₆Zr₀.₄O₂ on 4H-SiC", "family": "amorphous insulators on GaN and silicon carbide", "design": {"channel": "4H-SiC", "host": "Hf", "guest": "Zr", "share": 0.4, "nitrogen": 0}, "what": "one periodic stack of amorphous Hf₀.₆Zr₀.₄O₂ and 4H-SiC(0001), with two interfaces", "formula": "Hf18Zr12C120H24O72Si120", "method": "Quenched from the melt with the learned potential PET-MAD, and partly relaxed in r²SCAN with the channel's inner planes held. The barriers use this stack's line-up, HSE06 edges for the channel, and dielectric-dependent PBE0 edges for the vibrating glass. The channel is two mirrored halves, whose backs are capped with hydrogen and face each other across a gap.", "check_against_measurements": {"summary": "Barriers for holes were compared with 18 photoemission values from three groups, mostly of simple oxides on GaN. A change of insulator within one group's values was 0.63 eV off, against 1.03 eV for predicting no change, but among the metal oxides alone it was hardly better than predicting no change. Barriers for electrons failed the same check (1.6 eV off, no better than no change), and oxynitrides, the interface's own dipole and the other properties are unchecked.", "properties": {"barrier for holes": {"bar": "missed, with an error in a change of 0.63 eV, where 0.5 was allowed and predicting no change gives 1.03", "least_change_taken_as_resolved": "0.65 eV"}}, "failed": {"barrier for electrons": "an error in a change of 1.63 eV, against a bar of 0.50 and 1.60 for predicting no change"}}, "known_limit": "Against 12 measured cases on GaN and SiC, ten of this method's conduction edges were within about 0.8 eV, as often high as low. MgO's was about 3 eV too low, and that of an oxide of Al and Ti 1.5 eV too high. So a change in the barrier for electrons between insulators was no better than predicting none.", "caveats": ["By our own rule, a cell is partly crystallised if its cations' strongest Bragg peak is over half a perfect crystal's. Glassy ones have 0.15 to 0.4 of it, and some lie between.", "The hybrid's gaps of these glasses can miss those of real films by about 2 eV either way. Silica's is 9.9 eV against a measured 8.9 (Afanas'ev and Stesmans, 2000), and MgO's barriers on GaN are 2.3 eV for holes and 0.1 for electrons, against a measured 1.2 and 2.8 (Supardan and colleagues, 2019)."], "against_photoemission": "This very pair wasn't compared. In the check's HfO₂ on 4H-SiC, the insulator's conduction edge over the channel's valence edge is 0.23 eV above one group's measured value, and the barrier for holes is 0.57 eV above one group's measured value. This design may miss by another amount.", "quench_ps": 13.8, "partly_crystallised": false, "strongest_bragg_peak_of_the_cations": 0.311, "barriers_ev": {"electrons": 0.402, "holes": 2.259}, "r2scan_gap_at_one_k_point_ev": 2.498, "largest_force_left_ev_angstrom": 0.17, "structure_from_learned_potential": {"lattice_angstrom": [[9.228, 5.328, 0.0], [-9.228, 5.328, 0.0], [0.0, 0.0, 43.451]], "sites_fractional": [["Si", 0.9954, 0.4996, 0.6305], ["Si", 0.1633, 0.8327, 0.6321], ["Si", 0.9961, 0.0001, 0.6308], ["Si", 0.1658, 0.3339, 0.6309], ["Si", 0.3297, 0.6677, 0.6309], ["Si", 0.3351, 0.1648, 0.6325], ["Si", 0.4952, 0.5009, 0.6305], ["Si", 0.6602, 0.8338, 0.6303], ["Si", 0.4972, 0.999, 0.6298], ["Si", 0.6627, 0.3364, 0.6328], ["Si", 0.8288, 0.668, 0.6311], ["Si", 0.8325, 0.1712, 0.631], ["C", 0.1631, 0.6671, 0.6169], ["C", 0.3297, 0.9978, 0.6165], ["C", 0.1663, 0.1653, 0.6176], ["C", 0.3298, 0.5009, 0.6163], ["C", 0.4966, 0.833, 0.6156], ["C", 0.4976, 0.3339, 0.617], ["C", 0.6634, 0.6681, 0.6163], ["C", 0.8299, 0.0012, 0.6168], ["C", 0.665, 0.1703, 0.6173], ["C", 0.8284, 0.501, 0.617], ["C", 0.9971, 0.8337, 0.6172], ["C", 0.9994, 0.3346, 0.616], ["Si", 0.1662, 0.6669, 0.5731], ["Si", 0.3323, 0.9995, 0.5731], ["Si", 0.1669, 0.1662, 0.5734], ["Si", 0.3325, 0.5001, 0.5729], ["Si", 0.4994, 0.8331, 0.5725], ["Si", 0.4997, 0.3332, 0.5733], ["Si", 0.6662, 0.6668, 0.5728], ["Si", 0.8327, 0.0003, 0.573], ["Si", 0.6666, 0.168, 0.5733], ["Si", 0.8318, 0.4999, 0.5732], ["Si", 0.9997, 0.8334, 0.5731], ["Si", 0.0, 0.3336, 0.5728], ["C", 0.1667, 0.5, 0.5584], ["C", 0.3333, 0.8333, 0.5584], ["C", 0.1667, 1.0, 0.5584], ["C", 0.3333, 0.3333, 0.5584], ["C", 0.5, 0.6667, 0.5584], ["C", 0.5, 0.1667, 0.5584], ["C", 0.6667, 0.5, 0.5584], ["C", 0.8333, 0.8333, 0.5584], ["C", 0.6667, 1.0, 0.5584], ["C", 0.8333, 0.3333, 0.5584], ["C", 0.0, 0.6667, 0.5584], ["C", 0.0, 0.1667, 0.5584], ["Si", 0.1667, 0.5, 0.5148], ["Si", 0.3333, 0.8333, 0.5148], ["Si", 0.1667, 1.0, 0.5148], ["Si", 0.3333, 0.3333, 0.5148], ["Si", 0.5, 0.6667, 0.5148], ["Si", 0.5, 0.1667, 0.5148], ["Si", 0.6667, 0.5, 0.5148], ["Si", 0.8333, 0.8333, 0.5148], ["Si", 0.6667, 1.0, 0.5148], ["Si", 0.8333, 0.3333, 0.5148], ["Si", 0.0, 0.6667, 0.5148], ["Si", 0.0, 0.1667, 0.5148], ["C", 0.1667, 0.6667, 0.5003], ["C", 0.3333, 0.0, 0.5003], ["C", 0.1667, 0.1667, 0.5003], ["C", 0.3333, 0.5, 0.5003], ["C", 0.5, 0.8333, 0.5003], ["C", 0.5, 0.3333, 0.5003], ["C", 0.6667, 0.6667, 0.5003], ["C", 0.8333, 0.0, 0.5003], ["C", 0.6667, 0.1667, 0.5003], ["C", 0.8333, 0.5, 0.5003], ["C", 0.0, 0.8333, 0.5003], ["C", 0.0, 0.3333, 0.5003], ["Si", 0.1667, 0.6667, 0.4568], ["Si", 0.3333, 0.0, 0.4568], ["Si", 0.1667, 0.1667, 0.4568], ["Si", 0.3333, 0.5, 0.4568], ["Si", 0.5, 0.8333, 0.4568], ["Si", 0.5, 0.3333, 0.4568], ["Si", 0.6667, 0.6667, 0.4568], ["Si", 0.8333, 0.0, 0.4568], ["Si", 0.6667, 0.1667, 0.4568], ["Si", 0.8333, 0.5, 0.4568], ["Si", 0.0, 0.8333, 0.4568], ["Si", 0.0, 0.3333, 0.4568], ["C", 1.0, 0.5, 0.4425], ["C", 0.1667, 0.8333, 0.4425], ["C", 0.0, 0.0, 0.4425], ["C", 0.1667, 0.3333, 0.4425], ["C", 0.3333, 0.6667, 0.4425], ["C", 0.3333, 0.1667, 0.4425], ["C", 0.5, 0.5, 0.4425], ["C", 0.6667, 0.8333, 0.4425], ["C", 0.5, 1.0, 0.4425], ["C", 0.6667, 0.3333, 0.4425], ["C", 0.8333, 0.6667, 0.4425], ["C", 0.8333, 0.1667, 0.4425], ["Si", 1.0, 0.5, 0.3989], ["Si", 0.1667, 0.8333, 0.3989], ["Si", 0.0, 0.0, 0.3989], ["Si", 0.1667, 0.3333, 0.3989], ["Si", 0.3333, 0.6667, 0.3989], ["Si", 0.3333, 0.1667, 0.3989], ["Si", 0.5, 0.5, 0.3989], ["Si", 0.6667, 0.8333, 0.3989], ["Si", 0.5, 1.0, 0.3989], ["Si", 0.6667, 0.3333, 0.3989], ["Si", 0.8333, 0.6667, 0.3989], ["Si", 0.8333, 0.1667, 0.3989], ["C", 0.1667, 0.6667, 0.3844], ["C", 0.3333, 0.0, 0.3844], ["C", 0.1667, 0.1667, 0.3844], ["C", 0.3333, 0.5, 0.3844], ["C", 0.5, 0.8333, 0.3844], ["C", 0.5, 0.3333, 0.3844], ["C", 0.6667, 0.6667, 0.3844], ["C", 0.8333, 0.0, 0.3844], ["C", 0.6667, 0.1667, 0.3844], ["C", 0.8333, 0.5, 0.3844], ["C", 0.0, 0.8333, 0.3844], ["C", 0.0, 0.3333, 0.3844], ["H", 0.1667, 0.6667, 0.3598], ["H", 0.3333, 0.0, 0.3598], ["H", 0.1667, 0.1667, 0.3598], ["H", 0.3333, 0.5, 0.3598], ["H", 0.5, 0.8333, 0.3598], ["H", 0.5, 0.3333, 0.3598], ["H", 0.6667, 0.6667, 0.3598], ["H", 0.8333, 0.0, 0.3598], ["H", 0.6667, 0.1667, 0.3598], ["H", 0.8333, 0.5, 0.3598], ["H", 0.0, 0.8333, 0.3598], ["H", 0.0, 0.3333, 0.3598], ["Si", 0.0019, 0.5041, 0.0005], ["Si", 0.1682, 0.8373, 0.0005], ["Si", 0.0014, 0.0005, 0.9998], ["Si", 0.1668, 0.3371, 0.9995], ["Si", 0.3365, 0.6673, 0.0003], ["Si", 0.3375, 0.1689, 0.0002], ["Si", 0.5003, 0.4992, 0.9997], ["Si", 0.6675, 0.8381, 0.9999], ["Si", 0.4996, 0.0018, 0.001], ["Si", 0.6717, 0.3376, 0.0006], ["Si", 0.8373, 0.6712, 0.9988], ["Si", 0.8372, 0.1719, 0.0005], ["C", 0.1702, 0.6697, 0.0139], ["C", 0.3343, 0.0026, 0.0151], ["C", 0.1682, 0.1692, 0.013], ["C", 0.3348, 0.5003, 0.0144], ["C", 0.5008, 0.8345, 0.0149], ["C", 0.5033, 0.3359, 0.0148], ["C", 0.6672, 0.6688, 0.0128], ["C", 0.8356, 0.0033, 0.0142], ["C", 0.6692, 0.169, 0.0143], ["C", 0.836, 0.5046, 0.0145], ["C", 0.0012, 0.8361, 0.015], ["C", 0.002, 0.3367, 0.0149], ["Si", 0.1673, 0.6672, 0.0578], ["Si", 0.3333, 0.0005, 0.0582], ["Si", 0.1668, 0.167, 0.0574], ["Si", 0.3336, 0.4999, 0.0579], ["Si", 0.5, 0.8332, 0.0581], ["Si", 0.5006, 0.3339, 0.058], ["Si", 0.6667, 0.6669, 0.0573], ["Si", 0.8337, 0.0004, 0.0578], ["Si", 0.6672, 0.1671, 0.058], ["Si", 0.8338, 0.5011, 0.0579], ["Si", 0.0, 0.8338, 0.058], ["Si", 0.0003, 0.3338, 0.0581], ["C", 0.1667, 0.5, 0.0723], ["C", 0.3333, 0.8333, 0.0723], ["C", 0.1667, 1.0, 0.0723], ["C", 0.3333, 0.3333, 0.0723], ["C", 0.5, 0.6667, 0.0723], ["C", 0.5, 0.1667, 0.0723], ["C", 0.6667, 0.5, 0.0723], ["C", 0.8333, 0.8333, 0.0723], ["C", 0.6667, 1.0, 0.0723], ["C", 0.8333, 0.3333, 0.0723], ["C", 0.0, 0.6667, 0.0723], ["C", 0.0, 0.1667, 0.0723], ["Si", 0.1667, 0.5, 0.1159], ["Si", 0.3333, 0.8333, 0.1159], ["Si", 0.1667, 1.0, 0.1159], ["Si", 0.3333, 0.3333, 0.1159], ["Si", 0.5, 0.6667, 0.1159], ["Si", 0.5, 0.1667, 0.1159], ["Si", 0.6667, 0.5, 0.1159], ["Si", 0.8333, 0.8333, 0.1159], ["Si", 0.6667, 1.0, 0.1159], ["Si", 0.8333, 0.3333, 0.1159], ["Si", 0.0, 0.6667, 0.1159], ["Si", 0.0, 0.1667, 0.1159], ["C", 0.1667, 0.6667, 0.1304], ["C", 0.3333, 0.0, 0.1304], ["C", 0.1667, 0.1667, 0.1304], ["C", 0.3333, 0.5, 0.1304], ["C", 0.5, 0.8333, 0.1304], ["C", 0.5, 0.3333, 0.1304], ["C", 0.6667, 0.6667, 0.1304], ["C", 0.8333, 0.0, 0.1304], ["C", 0.6667, 0.1667, 0.1304], ["C", 0.8333, 0.5, 0.1304], ["C", 0.0, 0.8333, 0.1304], ["C", 0.0, 0.3333, 0.1304], ["Si", 0.1667, 0.6667, 0.1739], ["Si", 0.3333, 0.0, 0.1739], ["Si", 0.1667, 0.1667, 0.1739], ["Si", 0.3333, 0.5, 0.1739], ["Si", 0.5, 0.8333, 0.1739], ["Si", 0.5, 0.3333, 0.1739], ["Si", 0.6667, 0.6667, 0.1739], ["Si", 0.8333, 0.0, 0.1739], ["Si", 0.6667, 0.1667, 0.1739], ["Si", 0.8333, 0.5, 0.1739], ["Si", 0.0, 0.8333, 0.1739], ["Si", 0.0, 0.3333, 0.1739], ["C", 1.0, 0.5, 0.1882], ["C", 0.1667, 0.8333, 0.1882], ["C", 0.0, 0.0, 0.1882], ["C", 0.1667, 0.3333, 0.1882], ["C", 0.3333, 0.6667, 0.1882], ["C", 0.3333, 0.1667, 0.1882], ["C", 0.5, 0.5, 0.1882], ["C", 0.6667, 0.8333, 0.1882], ["C", 0.5, 1.0, 0.1882], ["C", 0.6667, 0.3333, 0.1882], ["C", 0.8333, 0.6667, 0.1882], ["C", 0.8333, 0.1667, 0.1882], ["Si", 1.0, 0.5, 0.2318], ["Si", 0.1667, 0.8333, 0.2318], ["Si", 0.0, 0.0, 0.2318], ["Si", 0.1667, 0.3333, 0.2318], ["Si", 0.3333, 0.6667, 0.2318], ["Si", 0.3333, 0.1667, 0.2318], ["Si", 0.5, 0.5, 0.2318], ["Si", 0.6667, 0.8333, 0.2318], ["Si", 0.5, 1.0, 0.2318], ["Si", 0.6667, 0.3333, 0.2318], ["Si", 0.8333, 0.6667, 0.2318], ["Si", 0.8333, 0.1667, 0.2318], ["C", 0.1667, 0.6667, 0.2463], ["C", 0.3333, 0.0, 0.2463], ["C", 0.1667, 0.1667, 0.2463], ["C", 0.3333, 0.5, 0.2463], ["C", 0.5, 0.8333, 0.2463], ["C", 0.5, 0.3333, 0.2463], ["C", 0.6667, 0.6667, 0.2463], ["C", 0.8333, 0.0, 0.2463], ["C", 0.6667, 0.1667, 0.2463], ["C", 0.8333, 0.5, 0.2463], ["C", 0.0, 0.8333, 0.2463], ["C", 0.0, 0.3333, 0.2463], ["H", 0.1667, 0.6667, 0.2709], ["H", 0.3333, 0.0, 0.2709], ["H", 0.1667, 0.1667, 0.2709], ["H", 0.3333, 0.5, 0.2709], ["H", 0.5, 0.8333, 0.2709], ["H", 0.5, 0.3333, 0.2709], ["H", 0.6667, 0.6667, 0.2709], ["H", 0.8333, 0.0, 0.2709], ["H", 0.6667, 0.1667, 0.2709], ["H", 0.8333, 0.5, 0.2709], ["H", 0.0, 0.8333, 0.2709], ["H", 0.0, 0.3333, 0.2709], ["O", 0.833, 0.3495, 0.8951], ["Zr", 0.9249, 0.9783, 0.7639], ["O", 0.1505, 0.449, 0.9055], ["O", 0.4944, 0.1834, 0.9014], ["O", 0.6237, 0.6696, 0.7169], ["O", 0.0136, 0.6638, 0.9047], ["Hf", 0.1885, 0.7957, 0.8739], ["Hf", 0.8708, 0.5368, 0.87], ["O", 0.4978, 0.9968, 0.6672], ["O", 0.6614, 0.0023, 0.9109], ["O", 0.6596, 0.3434, 0.672], ["O", 0.3223, 0.814, 0.9063], ["O", 0.3273, 0.5565, 0.7295], ["O", 0.9498, 0.1773, 0.9054], ["O", 0.4219, 0.6494, 0.7993], ["O", 0.8578, 0.8982, 0.8109], ["O", 0.6775, 0.1944, 0.7204], ["Zr", 0.5121, 0.3115, 0.9357], ["O", 0.7994, 0.4127, 0.8304], ["Hf", 0.632, 0.8233, 0.8105], ["O", 0.1661, 0.3535, 0.9617], ["Hf", 0.4286, 0.4681, 0.8145], ["O", 0.3526, 0.8003, 0.8447], ["O", 0.9776, 0.9968, 0.6697], ["O", 0.7114, 0.2457, 0.7804], ["O", 0.8949, 0.1485, 0.7775], ["O", 0.4904, 0.9923, 0.964], ["Hf", 0.1097, 0.8009, 0.7138], ["O", 0.6849, 0.9239, 0.8542], ["O", 0.4863, 0.481, 0.961], ["O", 0.1542, 0.8311, 0.67], ["O", 0.7046, 0.5525, 0.8889], ["Hf", 0.5962, 0.3029, 0.8108], ["O", 0.1212, 0.1795, 0.7352], ["O", 0.4508, 0.2816, 0.7267], ["O", 0.4168, 0.1384, 0.7884], ["O", 0.2441, 0.4441, 0.8399], ["Hf", 0.8719, 0.416, 0.7057], ["O", 0.1594, 0.3202, 0.6684], ["O", 0.2554, 0.9824, 0.8436], ["O", 0.5678, 0.9629, 0.7931], ["Hf", 0.8066, 0.8231, 0.6965], ["Zr", 0.043, 0.9489, 0.8314], ["O", 0.5693, 0.1259, 0.8425], ["Zr", 0.4734, 0.1073, 0.7001], ["Hf", 0.4667, 0.722, 0.7033], ["O", 0.9588, 0.8495, 0.7295], ["Hf", 0.2896, 0.1614, 0.7566], ["O", 0.4931, 0.5049, 0.6679], ["O", 0.7043, 0.8618, 0.7663], ["O", 0.997, 0.4973, 0.9631], ["O", 0.5046, 0.9029, 0.7257], ["Zr", 0.3298, 0.4874, 0.9311], ["O", 0.1606, 0.8422, 0.9633], ["Hf", 0.9609, 0.3576, 0.9304], ["O", 0.4378, 0.3074, 0.8412], ["O", 0.1144, 0.0128, 0.7865], ["O", 0.8518, 0.6849, 0.9617], ["O", 0.172, 0.9612, 0.8993], ["O", 0.8523, 0.1811, 0.9619], ["O", 0.4995, 0.6704, 0.9091], ["O", 0.285, 0.9911, 0.7296], ["O", 0.8295, 0.0109, 0.7213], ["O", 0.5939, 0.6474, 0.8394], ["O", 0.3511, 0.6623, 0.962], ["O", 0.8469, 0.8564, 0.9071], ["O", 0.3431, 0.3283, 0.9062], ["Hf", 0.1722, 0.3983, 0.7504], ["O", 0.0809, 0.5834, 0.852], ["O", 0.0879, 0.4602, 0.7861], ["O", 0.3556, 0.178, 0.9627], ["O", 0.5846, 0.4609, 0.7918], ["O", 0.9904, 0.9925, 0.9613], ["Zr", 0.0932, 0.3025, 0.8684], ["O", 0.8218, 0.6786, 0.6694], ["Hf", 0.6668, 0.7146, 0.882], ["Zr", 0.5886, 0.4635, 0.7037], ["O", 0.3367, 0.6776, 0.6682], ["O", 0.9037, 0.2267, 0.8446], ["O", 0.9905, 0.327, 0.724], ["O", 0.7659, 0.5042, 0.7239], ["O", 0.2869, 0.3376, 0.7795], ["Zr", 0.4762, 0.8496, 0.9332], ["O", 0.652, 0.8309, 0.6688], ["O", 0.8458, 0.1833, 0.6687], ["O", 0.9787, 0.4936, 0.6674], ["O", 0.2282, 0.7783, 0.7915], ["Zr", 0.015, 0.8186, 0.9322], ["O", 0.6728, 0.3392, 0.9629], ["O", 0.1205, 0.1348, 0.8576], ["O", 0.9692, 0.7588, 0.852], ["Hf", 0.8382, 0.0057, 0.9338], ["Zr", 0.3866, 0.953, 0.8102], ["Hf", 0.2294, 0.6236, 0.8175], ["O", 0.6688, 0.8589, 0.962], ["Hf", 0.9994, 0.1804, 0.6945], ["O", 0.3563, 0.1592, 0.6697], ["Zr", 0.3276, 0.1574, 0.8764], ["Hf", 0.6786, 0.0476, 0.7506], ["O", 0.0477, 0.606, 0.7246], ["Zr", 0.8926, 0.3091, 0.8024], ["Hf", 0.7091, 0.113, 0.87]]}, "structure_after_r2scan": {"lattice_angstrom": [[9.228, 5.328, 0.0], [-9.228, 5.328, 0.0], [0.0, 0.0, 43.451]], "sites_fractional": [["Si", 0.9961, 0.498, 0.6301], ["Si", 0.1637, 0.8313, 0.6316], ["Si", 0.997, 0.9985, 0.6302], ["Si", 0.1665, 0.3325, 0.6303], ["Si", 0.3302, 0.6662, 0.6305], ["Si", 0.3357, 0.164, 0.6321], ["Si", 0.496, 0.5002, 0.6306], ["Si", 0.6617, 0.8321, 0.6301], ["Si", 0.4978, 0.9972, 0.6296], ["Si", 0.6632, 0.3339, 0.6321], ["Si", 0.8293, 0.6659, 0.6304], ["Si", 0.8343, 0.1697, 0.6309], ["C", 0.1635, 0.6657, 0.6167], ["C", 0.3304, 0.9967, 0.6163], ["C", 0.167, 0.1641, 0.6172], ["C", 0.3307, 0.4998, 0.6162], ["C", 0.4975, 0.8317, 0.6156], ["C", 0.4983, 0.3336, 0.6169], ["C", 0.664, 0.6665, 0.616], ["C", 0.8306, 1.0, 0.6166], ["C", 0.6661, 0.1683, 0.6172], ["C", 0.8292, 0.4993, 0.6166], ["C", 0.9977, 0.8324, 0.6168], ["C", 0.0001, 0.3335, 0.6157], ["Si", 0.1663, 0.6666, 0.573], ["Si", 0.3324, 0.9992, 0.573], ["Si", 0.167, 0.1659, 0.5732], ["Si", 0.3327, 0.4999, 0.5728], ["Si", 0.4995, 0.8328, 0.5725], ["Si", 0.4998, 0.3332, 0.5732], ["Si", 0.6661, 0.6665, 0.5727], ["Si", 0.8327, 0.0001, 0.5729], ["Si", 0.6669, 0.1676, 0.5732], ["Si", 0.8319, 0.4995, 0.573], ["Si", 0.9998, 0.8332, 0.573], ["Si", 0.0001, 0.3334, 0.5727], ["C", 0.1667, 0.5, 0.5584], ["C", 0.3333, 0.8333, 0.5584], ["C", 0.1667, 1.0, 0.5584], ["C", 0.3333, 0.3333, 0.5584], ["C", 0.5, 0.6667, 0.5584], ["C", 0.5, 0.1667, 0.5584], ["C", 0.6667, 0.5, 0.5584], ["C", 0.8333, 0.8333, 0.5584], ["C", 0.6667, 1.0, 0.5584], ["C", 0.8333, 0.3333, 0.5584], ["C", 0.0, 0.6667, 0.5584], ["C", 0.0, 0.1667, 0.5584], ["Si", 0.1667, 0.5, 0.5148], ["Si", 0.3333, 0.8333, 0.5148], ["Si", 0.1667, 1.0, 0.5148], ["Si", 0.3333, 0.3333, 0.5148], ["Si", 0.5, 0.6667, 0.5148], ["Si", 0.5, 0.1667, 0.5148], ["Si", 0.6667, 0.5, 0.5148], ["Si", 0.8333, 0.8333, 0.5148], ["Si", 0.6667, 1.0, 0.5148], ["Si", 0.8333, 0.3333, 0.5148], ["Si", 0.0, 0.6667, 0.5148], ["Si", 0.0, 0.1667, 0.5148], ["C", 0.1667, 0.6667, 0.5003], ["C", 0.3333, 0.0, 0.5003], ["C", 0.1667, 0.1667, 0.5003], ["C", 0.3333, 0.5, 0.5003], ["C", 0.5, 0.8333, 0.5003], ["C", 0.5, 0.3333, 0.5003], ["C", 0.6667, 0.6667, 0.5003], ["C", 0.8333, 0.0, 0.5003], ["C", 0.6667, 0.1667, 0.5003], ["C", 0.8333, 0.5, 0.5003], ["C", 0.0, 0.8333, 0.5003], ["C", 0.0, 0.3333, 0.5003], ["Si", 0.1667, 0.6667, 0.4568], ["Si", 0.3333, 0.0, 0.4568], ["Si", 0.1667, 0.1667, 0.4568], ["Si", 0.3333, 0.5, 0.4568], ["Si", 0.5, 0.8333, 0.4568], ["Si", 0.5, 0.3333, 0.4568], ["Si", 0.6667, 0.6667, 0.4568], ["Si", 0.8333, 0.0, 0.4568], ["Si", 0.6667, 0.1667, 0.4568], ["Si", 0.8333, 0.5, 0.4568], ["Si", 0.0, 0.8333, 0.4568], ["Si", 0.0, 0.3333, 0.4568], ["C", 1.0, 0.5, 0.4425], ["C", 0.1667, 0.8333, 0.4425], ["C", 0.0, 0.0, 0.4425], ["C", 0.1667, 0.3333, 0.4425], ["C", 0.3333, 0.6667, 0.4425], ["C", 0.3333, 0.1667, 0.4425], ["C", 0.5, 0.5, 0.4425], ["C", 0.6667, 0.8333, 0.4425], ["C", 0.5, 1.0, 0.4425], ["C", 0.6667, 0.3333, 0.4425], ["C", 0.8333, 0.6667, 0.4425], ["C", 0.8333, 0.1667, 0.4425], ["Si", 1.0, 0.5, 0.3989], ["Si", 0.1667, 0.8333, 0.3989], ["Si", 0.0, 0.0, 0.3989], ["Si", 0.1667, 0.3333, 0.3989], ["Si", 0.3333, 0.6667, 0.3989], ["Si", 0.3333, 0.1667, 0.3989], ["Si", 0.5, 0.5, 0.3989], ["Si", 0.6667, 0.8333, 0.3989], ["Si", 0.5, 1.0, 0.3989], ["Si", 0.6667, 0.3333, 0.3989], ["Si", 0.8333, 0.6667, 0.3989], ["Si", 0.8333, 0.1667, 0.3989], ["C", 0.1667, 0.6667, 0.3844], ["C", 0.3333, 0.0, 0.3844], ["C", 0.1667, 0.1667, 0.3844], ["C", 0.3333, 0.5, 0.3844], ["C", 0.5, 0.8333, 0.3844], ["C", 0.5, 0.3333, 0.3844], ["C", 0.6667, 0.6667, 0.3844], ["C", 0.8333, 0.0, 0.3844], ["C", 0.6667, 0.1667, 0.3844], ["C", 0.8333, 0.5, 0.3844], ["C", 0.0, 0.8333, 0.3844], ["C", 0.0, 0.3333, 0.3844], ["H", 0.1667, 0.6667, 0.3598], ["H", 0.3333, 0.0, 0.3598], ["H", 0.1667, 0.1667, 0.3598], ["H", 0.3333, 0.5, 0.3598], ["H", 0.5, 0.8333, 0.3598], ["H", 0.5, 0.3333, 0.3598], ["H", 0.6667, 0.6667, 0.3598], ["H", 0.8333, 0.0, 0.3598], ["H", 0.6667, 0.1667, 0.3598], ["H", 0.8333, 0.5, 0.3598], ["H", 0.0, 0.8333, 0.3598], ["H", 0.0, 0.3333, 0.3598], ["Si", 0.0012, 0.5015, 0.0002], ["Si", 0.1682, 0.8347, 0.0003], ["Si", 0.0021, 0.9983, 0.9998], ["Si", 0.1663, 0.3351, 0.9994], ["Si", 0.3365, 0.665, 0.0002], ["Si", 0.3362, 0.166, 0.0004], ["Si", 0.5001, 0.4966, 0.9997], ["Si", 0.6678, 0.8358, 0.9999], ["Si", 0.4996, 0.0, 0.0008], ["Si", 0.6713, 0.3352, 0.0006], ["Si", 0.8372, 0.6685, 0.9986], ["Si", 0.837, 0.1695, 0.0004], ["C", 0.1699, 0.6673, 0.0137], ["C", 0.334, 0.0002, 0.015], ["C", 0.1679, 0.1677, 0.0131], ["C", 0.3347, 0.4985, 0.0143], ["C", 0.5009, 0.833, 0.0147], ["C", 0.5027, 0.3335, 0.0148], ["C", 0.6673, 0.6667, 0.0126], ["C", 0.836, 0.0013, 0.014], ["C", 0.6691, 0.1669, 0.0142], ["C", 0.8357, 0.5024, 0.0144], ["C", 0.0013, 0.8338, 0.0148], ["C", 0.0015, 0.3348, 0.0148], ["Si", 0.1673, 0.6668, 0.0576], ["Si", 0.3332, 0.9999, 0.0581], ["Si", 0.1667, 0.1667, 0.0574], ["Si", 0.3335, 0.4995, 0.0578], ["Si", 0.4999, 0.8329, 0.058], ["Si", 0.5005, 0.3335, 0.058], ["Si", 0.6667, 0.6664, 0.0572], ["Si", 0.8338, 0.0002, 0.0578], ["Si", 0.6672, 0.1667, 0.0579], ["Si", 0.8337, 0.5007, 0.0578], ["Si", 0.0, 0.8333, 0.0579], ["Si", 0.0002, 0.3335, 0.058], ["C", 0.1667, 0.5, 0.0723], ["C", 0.3333, 0.8333, 0.0723], ["C", 0.1667, 1.0, 0.0723], ["C", 0.3333, 0.3333, 0.0723], ["C", 0.5, 0.6667, 0.0723], ["C", 0.5, 0.1667, 0.0723], ["C", 0.6667, 0.5, 0.0723], ["C", 0.8333, 0.8333, 0.0723], ["C", 0.6667, 1.0, 0.0723], ["C", 0.8333, 0.3333, 0.0723], ["C", 0.0, 0.6667, 0.0723], ["C", 0.0, 0.1667, 0.0723], ["Si", 0.1667, 0.5, 0.1159], ["Si", 0.3333, 0.8333, 0.1159], ["Si", 0.1667, 1.0, 0.1159], ["Si", 0.3333, 0.3333, 0.1159], ["Si", 0.5, 0.6667, 0.1159], ["Si", 0.5, 0.1667, 0.1159], ["Si", 0.6667, 0.5, 0.1159], ["Si", 0.8333, 0.8333, 0.1159], ["Si", 0.6667, 1.0, 0.1159], ["Si", 0.8333, 0.3333, 0.1159], ["Si", 0.0, 0.6667, 0.1159], ["Si", 0.0, 0.1667, 0.1159], ["C", 0.1667, 0.6667, 0.1304], ["C", 0.3333, 0.0, 0.1304], ["C", 0.1667, 0.1667, 0.1304], ["C", 0.3333, 0.5, 0.1304], ["C", 0.5, 0.8333, 0.1304], ["C", 0.5, 0.3333, 0.1304], ["C", 0.6667, 0.6667, 0.1304], ["C", 0.8333, 0.0, 0.1304], ["C", 0.6667, 0.1667, 0.1304], ["C", 0.8333, 0.5, 0.1304], ["C", 0.0, 0.8333, 0.1304], ["C", 0.0, 0.3333, 0.1304], ["Si", 0.1667, 0.6667, 0.1739], ["Si", 0.3333, 0.0, 0.1739], ["Si", 0.1667, 0.1667, 0.1739], ["Si", 0.3333, 0.5, 0.1739], ["Si", 0.5, 0.8333, 0.1739], ["Si", 0.5, 0.3333, 0.1739], ["Si", 0.6667, 0.6667, 0.1739], ["Si", 0.8333, 0.0, 0.1739], ["Si", 0.6667, 0.1667, 0.1739], ["Si", 0.8333, 0.5, 0.1739], ["Si", 0.0, 0.8333, 0.1739], ["Si", 0.0, 0.3333, 0.1739], ["C", 1.0, 0.5, 0.1882], ["C", 0.1667, 0.8333, 0.1882], ["C", 0.0, 0.0, 0.1882], ["C", 0.1667, 0.3333, 0.1882], ["C", 0.3333, 0.6667, 0.1882], ["C", 0.3333, 0.1667, 0.1882], ["C", 0.5, 0.5, 0.1882], ["C", 0.6667, 0.8333, 0.1882], ["C", 0.5, 1.0, 0.1882], ["C", 0.6667, 0.3333, 0.1882], ["C", 0.8333, 0.6667, 0.1882], ["C", 0.8333, 0.1667, 0.1882], ["Si", 1.0, 0.5, 0.2318], ["Si", 0.1667, 0.8333, 0.2318], ["Si", 0.0, 0.0, 0.2318], ["Si", 0.1667, 0.3333, 0.2318], ["Si", 0.3333, 0.6667, 0.2318], ["Si", 0.3333, 0.1667, 0.2318], ["Si", 0.5, 0.5, 0.2318], ["Si", 0.6667, 0.8333, 0.2318], ["Si", 0.5, 1.0, 0.2318], ["Si", 0.6667, 0.3333, 0.2318], ["Si", 0.8333, 0.6667, 0.2318], ["Si", 0.8333, 0.1667, 0.2318], ["C", 0.1667, 0.6667, 0.2463], ["C", 0.3333, 0.0, 0.2463], ["C", 0.1667, 0.1667, 0.2463], ["C", 0.3333, 0.5, 0.2463], ["C", 0.5, 0.8333, 0.2463], ["C", 0.5, 0.3333, 0.2463], ["C", 0.6667, 0.6667, 0.2463], ["C", 0.8333, 0.0, 0.2463], ["C", 0.6667, 0.1667, 0.2463], ["C", 0.8333, 0.5, 0.2463], ["C", 0.0, 0.8333, 0.2463], ["C", 0.0, 0.3333, 0.2463], ["H", 0.1667, 0.6667, 0.2709], ["H", 0.3333, 0.0, 0.2709], ["H", 0.1667, 0.1667, 0.2709], ["H", 0.3333, 0.5, 0.2709], ["H", 0.5, 0.8333, 0.2709], ["H", 0.5, 0.3333, 0.2709], ["H", 0.6667, 0.6667, 0.2709], ["H", 0.8333, 0.0, 0.2709], ["H", 0.6667, 0.1667, 0.2709], ["H", 0.8333, 0.5, 0.2709], ["H", 0.0, 0.8333, 0.2709], ["H", 0.0, 0.3333, 0.2709], ["O", 0.8384, 0.3429, 0.8948], ["Zr", 0.9349, 0.9717, 0.7636], ["O", 0.1535, 0.4435, 0.9053], ["O", 0.4948, 0.1778, 0.9022], ["O", 0.6326, 0.6643, 0.7165], ["O", 0.0191, 0.6552, 0.9045], ["Hf", 0.1958, 0.7864, 0.8738], ["Hf", 0.8778, 0.53, 0.8696], ["O", 0.4986, 0.9944, 0.6669], ["O", 0.6648, 0.9914, 0.9104], ["O", 0.6581, 0.3366, 0.6713], ["O", 0.3272, 0.8039, 0.9065], ["O", 0.3309, 0.5359, 0.7279], ["O", 0.9496, 0.1696, 0.9049], ["O", 0.431, 0.6386, 0.7989], ["O", 0.8695, 0.8904, 0.8103], ["O", 0.6803, 0.1825, 0.7199], ["Zr", 0.5083, 0.3028, 0.9366], ["O", 0.8096, 0.4069, 0.8299], ["Hf", 0.6429, 0.813, 0.8098], ["O", 0.1644, 0.3506, 0.9614], ["Hf", 0.438, 0.4578, 0.8152], ["O", 0.3624, 0.7911, 0.845], ["O", 0.9797, 0.9936, 0.6689], ["O", 0.7218, 0.2384, 0.78], ["O", 0.9081, 0.1424, 0.777], ["O", 0.4925, 0.9919, 0.9636], ["Hf", 0.1208, 0.7981, 0.7135], ["O", 0.698, 0.9144, 0.8539], ["O", 0.485, 0.4752, 0.9612], ["O", 0.1543, 0.8284, 0.6695], ["O", 0.7155, 0.5541, 0.8866], ["Hf", 0.6069, 0.2944, 0.8109], ["O", 0.1303, 0.1722, 0.7347], ["O", 0.4591, 0.2792, 0.7265], ["O", 0.4282, 0.1281, 0.7881], ["O", 0.2521, 0.4344, 0.8399], ["Hf", 0.8808, 0.4102, 0.7057], ["O", 0.1613, 0.3182, 0.6678], ["O", 0.2671, 0.9758, 0.8438], ["O", 0.5787, 0.9524, 0.7927], ["Hf", 0.8123, 0.8193, 0.6959], ["Zr", 0.0543, 0.9408, 0.8307], ["O", 0.5868, 0.1177, 0.8425], ["Zr", 0.4796, 0.111, 0.6989], ["Hf", 0.4678, 0.7035, 0.7019], ["O", 0.9684, 0.8453, 0.7281], ["Hf", 0.3009, 0.1555, 0.7569], ["O", 0.494, 0.5068, 0.6681], ["O", 0.7157, 0.8513, 0.7658], ["O", 0.9965, 0.4937, 0.9628], ["O", 0.5131, 0.8831, 0.7254], ["Zr", 0.3326, 0.4843, 0.9312], ["O", 0.1618, 0.8369, 0.963], ["Hf", 0.9653, 0.3539, 0.9308], ["O", 0.4462, 0.2961, 0.8413], ["O", 0.1254, 0.0039, 0.7856], ["O", 0.8513, 0.6798, 0.9614], ["O", 0.1741, 0.9508, 0.8989], ["O", 0.8533, 0.1763, 0.9617], ["O", 0.5031, 0.6637, 0.9089], ["O", 0.2975, 0.9889, 0.7286], ["O", 0.8372, 0.0057, 0.721], ["O", 0.602, 0.6389, 0.8392], ["O", 0.3532, 0.6591, 0.9619], ["O", 0.8521, 0.8521, 0.9074], ["O", 0.343, 0.3233, 0.9058], ["Hf", 0.1786, 0.3856, 0.751], ["O", 0.0904, 0.5773, 0.8516], ["O", 0.0978, 0.453, 0.7862], ["O", 0.3493, 0.1707, 0.9628], ["O", 0.5934, 0.4511, 0.7921], ["O", 0.9936, 0.9892, 0.9614], ["Zr", 0.1033, 0.295, 0.869], ["O", 0.8216, 0.6729, 0.6686], ["Hf", 0.672, 0.7137, 0.8818], ["Zr", 0.5964, 0.4612, 0.7031], ["O", 0.3364, 0.6741, 0.6679], ["O", 0.9164, 0.2201, 0.8443], ["O", 0.9988, 0.322, 0.724], ["O", 0.7722, 0.4969, 0.7229], ["O", 0.2976, 0.3286, 0.7797], ["Zr", 0.4813, 0.8468, 0.934], ["O", 0.6558, 0.8262, 0.6685], ["O", 0.8523, 0.1815, 0.6687], ["O", 0.9797, 0.4895, 0.667], ["O", 0.2437, 0.7725, 0.7916], ["Zr", 0.016, 0.8087, 0.9318], ["O", 0.6718, 0.3356, 0.9629], ["O", 0.1282, 0.1268, 0.8571], ["O", 0.9826, 0.7518, 0.8507], ["Hf", 0.8425, 0.0005, 0.9344], ["Zr", 0.4, 0.9456, 0.811], ["Hf", 0.2404, 0.6157, 0.8177], ["O", 0.6701, 0.8552, 0.962], ["Hf", 0.0067, 0.1768, 0.6941], ["O", 0.357, 0.1586, 0.6691], ["Zr", 0.3296, 0.1487, 0.8768], ["Hf", 0.6823, 0.0331, 0.7492], ["O", 0.0562, 0.6021, 0.7237], ["Zr", 0.9016, 0.2998, 0.8021], ["Hf", 0.7253, 0.1056, 0.8703]]}, "definitions": "The barrier for holes is the channel's valence edge less the insulator's, and that for electrons is the insulator's conduction edge less the channel's. By our own rule, the glass's valence edge passes over one filled level for every 20 anions, which in oxides usually puts it 0.2 to 0.7 eV under the highest, and with nitrogen can put it further. Its conduction edge passes over up to as many empty levels that are spread over fewer than ten atoms.", "run_times": ["r²SCAN and HSE06 on the channel's crystal (8 atoms): 8 s on 16 vCPUs (Intel Xeon).", "melt, quench and vibrations of the glass with PET-MAD, 6 runs (99 atoms): 1,323 to 3,395 s each on 4 vCPUs (AMD EPYC, Intel Xeon).", "r²SCAN relaxation of the glass in the DFT code, 6 runs (99 atoms): 97 to 280 s each on 16 vCPUs (AMD EPYC, Intel Xeon).", "levels of the glass in the DFT code, once with HSE06 and twice with dielectric-dependent PBE0, 6 runs (99 atoms): 339 to 911 s each on 16 vCPUs (AMD EPYC, Intel Xeon).", "melt and quench of the insulator on the channel with PET-MAD, 10 runs (270 atoms): 706 to 2,338 s each on 16 vCPUs (AMD EPYC, Intel Xeon).", "r²SCAN relaxation of the stack in the DFT code, 10 runs (366 atoms): 215 to 580 s each on 16 vCPUs (AMD EPYC, Intel Xeon)."]}